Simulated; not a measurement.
{"formula": "La2Ag2O2SeS", "space_group": "P4mm", "property": "effective masses", "method": {"name": "r²SCAN without spin–orbit coupling or phonons, as the bare bands' conductivity masses, averaged over each edge's carriers at 300 K", "program": "The DFT code and BoltzTraP2 26.3.1", "known_error": "In our tests against HSE06 with spin–orbit coupling, r²SCAN's mean masses were 8% off for the electrons of 12 semiconductors and 13% off for the holes of nine, which were mostly too light."}, "notes": ["A carrier's mass is the harmonic mean over directions.", "The distance to the next band is the least at one k-point, among the states within 0.1 eV of the edge.", "The remaining notes are on the crystal's structure and ground state.", "r²SCAN puts Cu's and Ag's filled d levels too high, so such a compound's gap is typically 0.6 to 1.1 eV too narrow, and can close."], "structure": {"cell": {"a": 4.099, "c": 9.262}, "sites": [["Ag", "2c", 0.5, 0, 0], ["La", "1a", 0, 0, 0.3545], ["La", "1b", 0.5, 0.5, 0.6179], ["O", "2c", 0.5, 0, 0.4868], ["Se", "1a", 0, 0, 0.7983], ["S", "1b", 0.5, 0.5, 0.1865]], "relaxed_in": "r²SCAN", "starting_structure": "a calculated one from the Open Quantum Materials Database"}, "values": {"electron_mass_mₑ": 0.37, "electron_masses_by_direction_mₑ": {"in the ab plane": 0.34, "along c": 0.42}, "electron_density_of_states_mass_mₑ": 0.35, "effective_density_of_conduction_states_at_300_K_per_cm3": 5.1e+18, "conduction_bottom_at": "Γ", "distance_to_the_next_conduction_band_eV": 1.17, "hole_mass_mₑ": 0.78, "hole_masses_by_direction_mₑ": {"in the ab plane": 0.62, "along c": 1.5}, "hole_density_of_states_mass_mₑ": 1.6, "effective_density_of_valence_states_at_300_K_per_cm3": 5.2e+19, "valence_top_at": "Γ", "distance_to_the_next_valence_band_eV": 0.0}, "ground_state": {"method": "r²SCAN", "program": "dft", "energy_above_hull_meV_per_atom": 1, "magnetic_order": "none"}, "notes_on_the_results": {"notes": ["Two bands meet at the valence top."]}, "run_times": {"this_property": ["r²SCAN single point with band energies, 4 runs (8 atoms, 64 k-points): from 20 s (bands at 151 k-points) to 28 s (bands at 89 k-points) on 4 vCPUs (AMD EPYC), summing to 98 s.", "r²SCAN single point with band energies, 2 runs (8 atoms, 64 k-points, bands at 320 k-points): 11 s each on 16 vCPUs (AMD EPYC).", "BoltzTraP2, band interpolation and Boltzmann transport (8 atoms, 3 bands, 394 irreducible k-points): 13 s on 4 vCPUs (AMD EPYC).", "Together these used 13 vCPU-minutes."]}}